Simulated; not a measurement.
{"material": "amorphous Si₄₁B₂₉Ca₁₆Y₁₄ oxide", "nominal_atomic_percent": {"B": 11.05, "Ca": 6.1, "O": 61.9, "Si": 15.62, "Y": 5.33}, "how_its_cells_were_made": "The learned potential PET-MAD-S 1.6 cooled 6 melts of about 98 atoms (starting temperature 3900 to 4500 K) at 110 to 120 K/ps, with its pressure corrected to DFT's, to 45% of their starting temperature, and then to 300 K in a few ps. VASP, in r²SCAN+rVV10 without spin, then relaxed each glass's atoms and volume at 0 K. Springs kept the hot anions from pairing. So fast a quench leaves more disorder than a real glass has, and the composition may really crystallise or unmix.", "cells": 6, "density": {"method": "The volume that VASP's r²SCAN+rVV10 gave after the learned potential's quench.", "known_error": "It was 4% from the measured density (root mean square) in 45 oxide glasses and dense films.", "g_per_cm3": 2.85}, "thermal_conductivity": {"method": "Calculated by the harmonic theory of Allen and Feldman, in r²SCAN+rVV10 without spin, by our plane-wave PAW DFT code. That relaxed each cell's atoms again at its volume, to 0.003 eV/Å, and found its force constants by perturbation theory, at 500 eV and Γ. They were interpolated to 4×4×4 wavevectors, with the long-ranged forces of the Born charges. A mode's diffusivity sums its couplings to the others by the heat flux, and we gave that sum's delta function a Gaussian's standard deviation of 1.4 to 1.5 meV, which is four spacings of the lower half of the modes. The modes have Bose–Einstein statistics, and the structure is frozen at every temperature. Anharmonicity, the long free paths of sound waves, any electrons' heat and a film's interfaces are left out.", "known_error": "It usually reads low, and it failed its check on films. For about 55 bulk oxide glasses at room temperature, it gave a median 0.8 of the measured value, and 0.65 to 1.1 for eight in ten. About a quarter of those were measured as diffusivities, which we multiplied by our own heat capacities. For 19 oxide and nitride films the median was 0.8 too, but that range was 0.5 to 1.6, and it predicted the changes between one laboratory's films no better than assuming none. In–Zn and In–Ga–Zn oxides read 0.45 to 0.75, and no oxide of Hf or Zr could be checked. Other temperatures are nearly unchecked, and the cold values can be much lower still, as Si₃N₄'s was at 100 K.", "numerical_tests": "In tests on three to fourteen oxide cells each, other k-points, a higher cutoff or HSE06 moved the value at 300 K by under 2%. Twice the atoms moved Al₂O₃'s by 2%, and SiO₂'s by −1 ± 8%. VASP's force constants, with our own sum, agreed within 3% in two cells.", "cautions": ["Some of these results are doubtful; see the notes after them."], "at_300_k_w_per_m_k": 0.713, "its_standard_error_over_the_cells": 0.01, "by_cell_at_300_k_w_per_m_k": {"1": 0.671, "2": 0.724, "3": 0.703, "4": 0.725, "5": 0.716, "6": 0.739}, "thermal_diffusivity_at_300_k_mm2_per_s": 0.366, "by_temperature_w_per_m_k": {"100 K": 0.4, "150 K": 0.527, "200 K": 0.611, "250 K": 0.669, "300 K": 0.713, "400 K": 0.773, "500 K": 0.812, "600 K": 0.837}, "notes_on_the_results": {"cautions": ["In cell 6, some interpolated modes away from Γ are imaginary, and are left out."]}}, "minimum_thermal_conductivity": {"method": "Cahill and Pohl's formula, for comparison, with the speeds of sound from Voigt's averages of VASP's r²SCAN+rVV10 elastic constants. For those a learned potential proposed how the ions follow a strain.", "known_error": "For about 75 oxides and nitrides, the value at 300 K was a median 1.0 times the measured one, and 0.7 to 1.6 for eight in ten. Such cells' Young's moduli average about a fifth under the measured ones, so the speeds are probably a tenth low.", "longitudinal_and_transverse_speeds_km_per_s": [5.54, 3.05], "at_300_k_w_per_m_k": 1.0, "at_high_temperature_w_per_m_k": 1.2}, "thermodynamics": {"method": "Our harmonic sums over the same r²SCAN+rVV10 modes of our DFT code, at constant volume.", "known_error": "They weren't checked against measurements. They leave out anharmonicity, expansion, the glass transition and the configurational entropy.", "heat_capacity_j_per_g_k": {"100 K": 0.27, "150 K": 0.407, "200 K": 0.518, "250 K": 0.609, "300 K": 0.684, "400 K": 0.797, "500 K": 0.875, "600 K": 0.929}, "vibrational_entropy_at_300_k_j_per_k_and_mole_of_atoms": 15.7, "zero_point_energy_mev_per_atom": 99.4}, "vibrations": {"method": "Our sums over the same harmonic r²SCAN+rVV10 modes and Allen–Feldman diffusivities of our DFT code, with the cells pooled. A participation ratio is 1 where all atoms share a mode's energy equally.", "known_error": "They weren't checked against measurements. In four cells of various glasses, VASP's wavenumbers agreed within about 5 cm⁻¹ (root mean square). So small a cell describes the lowest band poorly, and overstates a localised mode's participation ratio.", "columns": ["per cent of the modes", "their mean diffusivity in mm²/s", "per cent of the conductivity at 300 K", "their mean participation ratio at Γ", "per cent of the infrared intensity at Γ, by the Born charges of every cell"], "by_wavenumber_per_cm": {"0 to 100": [7.0, 0.752, 23.0, 0.34, 0.5], "100 to 200": [14.5, 0.515, 31.5, 0.36, 2.2], "200 to 300": [13.8, 0.366, 19.8, 0.39, 4.7], "300 to 400": [11.2, 0.26, 10.2, 0.39, 5.0], "400 to 500": [9.9, 0.241, 7.2, 0.36, 7.0], "500 to 600": [7.0, 0.17, 3.1, 0.27, 4.8], "600 to 700": [6.0, 0.11, 1.4, 0.2, 3.1], "700 to 800": [5.6, 0.146, 1.4, 0.23, 5.3], "800 to 900": [4.2, 0.093, 0.5, 0.13, 7.4], "900 to 1000": [5.3, 0.127, 0.7, 0.13, 12.1], "1000 to 1100": [6.0, 0.163, 0.7, 0.15, 15.9], "1100 to 1200": [3.7, 0.183, 0.4, 0.11, 10.0], "1200 to 1300": [2.0, 0.151, 0.1, 0.07, 6.3], "1300 to 1400": [1.3, 0.087, 0.0, 0.05, 4.8], "1400 to 1500": [2.0, 0.126, 0.1, 0.05, 8.6], "1500 to 1600": [0.6, 0.153, 0.0, 0.04, 2.4]}}, "dielectric_response": {"method": "Perturbation theory in r²SCAN+rVV10 by our DFT code, on a shifted 2×2×2 mesh, with the ions' part from the harmonic modes at Γ. One soft mode can dominate that part in a cell, so these are medians over every cell.", "known_error": "These weren't themselves checked against measurements. In 356 oxide cells both constants were a median 2% above those of a method in VASP, whose static constant erred by about 25% against measured oxides. That one was 1.6 to 1.8 times too high for five of nine films with much La or Zr, and only 0.4 to 0.6 of the four highest measured constants, those of Nb₂O₅, SrTa₂O₆, LaLuO₃ and a bismuth borate.", "electronic_dielectric_constant": 2.56, "static_dielectric_constant": 7.24, "mean_born_charges_e": {"B": 2.24, "Ca": 2.37, "O": -1.74, "Si": 3.19, "Y": 3.54}}, "run_times": ["r²SCAN+rVV10 relaxation, perturbation theory with a field and Allen–Feldman sums in our DFT code, 6 runs (97 to 100 atoms): 415 to 543 s each on 16 vCPUs (AMD EPYC)."]}